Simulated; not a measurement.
{"formula": "CsAgZrSe2S", "space_group": "P2_1/m", "property": "orbital make-up of the electronic states", "method": {"name": "r²SCAN+rVV10, with Löwdin's projections of the states", "program": "our DFT code", "known_error": "In our tests on 61 crystals, our DFT code and VASP agreed within 0.05 eV on a centre and 1 point on a share nine times in ten, but another choice of orbitals often changes a share by 10 to 60% of itself, and typically moves a centre by 0.1 eV, or by 0.3 for an early metal's d and 0.7 for a metal's p."}, "notes": ["Our DFT code projects the states on free atoms' orbitals, made orthogonal by Löwdin's method, and our own script averages over energy, so counts and shares are approximate.", "A shell's centre is the mean energy of the middle 80% of its filled states, over all its element's atoms, and its marks are the means around their 10% and 90% points. Its count includes its share of the bonds, so a formally empty shell has one too.", "Energies are from the valence-band top, and states are counted down to −12 eV, or −17 for Cs 5p, Zr 4d, Se 4p and S 3p. A shell may have gaps between its marks, so its centre is a mean and needn't be a level. Weight in a distant band can pull a mark far out, and the centre too.", "The shares of the highest filled and the lowest empty state are means over any states that are degenerate with them. Those within 0.3 eV can differ, since a flatter band nearby can outweigh that state.", "The rest of the states lies in shells that aren't named, such as most elements' outer s, or in no orbital, as between the atoms. Most metals' empty p shells aren't projected on, so their neighbours' counts and shares take in part of that weight.", "The empty d shell of Cs isn't projected on, so the other atoms' shares take in part of that weight.", "These states are calculated without spin–orbit coupling, which would split Cs 5p and Se 4p.", "The remaining notes are on the crystal's structure and ground state.", "r²SCAN+rVV10 puts Cu's and Ag's filled d levels too high, so such a compound's gap is typically 0.6 to 1.1 eV too narrow, and can close."], "values": {"filled_shells": {"Cs 5p": {"electrons_per_atom": 6.0, "centre_eV": -8.39, "lower_mark_eV": -8.8, "upper_mark_eV": -8.0}, "Ag 4d": {"electrons_per_atom": 9.8, "centre_eV": -3.97, "lower_mark_eV": -5.0, "upper_mark_eV": -1.8}, "Zr 4d": {"electrons_per_atom": 2.6, "centre_eV": null, "lower_mark_eV": null, "upper_mark_eV": -1.3}, "Se 4p": {"electrons_per_atom": 4.8, "centre_eV": -2.25, "lower_mark_eV": -4.0, "upper_mark_eV": -0.8}, "S 3p": {"electrons_per_atom": 4.9, "centre_eV": -2.62, "lower_mark_eV": -4.9, "upper_mark_eV": -0.6}}, "shares_within_0.3_eV_of_the_valence_band_top_percent": {"S 3p": 44, "Se 4p": 31, "Ag 4d": 14, "Zr 4d": 7, "the rest": 3}, "shares_within_0.3_eV_of_the_conduction_band_bottom_percent": {"Zr 4d": 77, "Se 4p": 10, "S 3p": 2, "Ag 4d": 1, "the rest": 11}, "shares_of_the_highest_filled_state_percent": {"S 3p": 46, "Se 4p": 31, "Ag 4d": 15, "Zr 4d": 7, "the rest": 1}, "shares_of_the_lowest_empty_state_percent": {"Zr 4d": 77, "Se 4p": 9, "the rest": 14}}, "structure": {"cell": {"a": 9.043, "b": 3.987, "c": 9.961, "beta": 112.82}, "sites": [["Cs", "2e", 0.2455, 0.25, 0.2825], ["Ag", "2e", 0.0729, 0.25, 0.6059], ["Zr", "2e", 0.6908, 0.25, 0.1592], ["Se", "2e", 0.1229, 0.25, 0.8807], ["Se", "2e", 0.5239, 0.25, 0.8589], ["S", "2e", 0.7622, 0.25, 0.428]], "relaxed_in": "r²SCAN+rVV10", "starting_structure": "a calculated one from the Open Quantum Materials Database"}, "ground_state": {"method": "r²SCAN+rVV10", "program": "our DFT code", "energy_above_hull_meV_per_atom": 18, "magnetic_order": "none"}, "notes_on_the_results": {"notes": ["Part of Zr 4d lies far down, among the s bands, which pull its lower mark down to −9.0 eV, and can pull its centre too, which comes out at −3.00 eV, so neither is given as a value.", "The highest energy at which Cs 5p holds most of the states is −7.91 eV, and the next band begins 2.60 eV above that."]}, "run_times": {"this_property": ["Our DFT code, r²SCAN+rVV10 single point with density of states (12 atoms, 63 k-points, 588-point k-mesh for the density of states): 72 s on 16 vCPUs (Intel Xeon)."]}}